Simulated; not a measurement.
{"formula": "CsHSO4", "space_group": "P2_1/c", "property": "relaxed structure and formation energy", "method": {"name": "r²SCAN", "program": "dft", "known_error": "On oxides and halides in our tests, it missed measured formation enthalpies by 0.07 eV per atom and volumes by 1% on average. Its competing phases and elements may have used any of our builds. Put on one zero, their energies agreed within 0.13 meV per atom in nine of ten, but about one magnetic run in fifty ended in another state."}, "notes": ["A learned potential took the relaxation's first steps, and DFT finished it. No distortion of lower symmetry was looked for, except any that an order of spins or orbitals brings, so the crystal may be unstable against one.", "The hull is built from a list of measured and predicted phases of these elements, in the same method. Most of those were relaxed by a learned potential and then loosely by DFT, which in a few left the potential's cell as it was.", "A label such as O1 counts that element's sites, in the structure's order.", "The formation energy is relative to bcc Cs, H₂ molecules, orthorhombic S₈ and O₂ molecules.", "The gap in r²SCAN is typically 20 to 30% too narrow, by our tests."], "structure": {"cell": {"a": 8.188, "b": 5.8, "c": 11.077, "beta": 119.08}, "sites": [["Cs", "4e", 0.2144, 0.2416, 0.3466], ["H", "4e", 0.4664, 0.5096, 0.7169], ["S", "4e", 0.2556, 0.7336, 0.1022], ["O", "4e", 0.1076, 0.7376, 0.9604], ["O", "4e", 0.1972, 0.746, 0.2068], ["O", "4e", 0.3716, 0.539, 0.6167], ["O", "4e", 0.3871, 0.5402, 0.1291]], "relaxed_in": "r²SCAN", "before_relaxation": {"source": "a calculated one from the Materials Project", "space_group": "P2_1/c", "cell": {"a": 8.115, "b": 5.762, "c": 10.961, "beta": 119.16}, "sites": [["Cs", "4e", 0.2144, 0.2424, 0.347], ["H", "4e", 0.4698, 0.5067, 0.7202], ["S", "4e", 0.2551, 0.736, 0.1025], ["O", "4e", 0.1063, 0.7403, 0.9601], ["O", "4e", 0.1972, 0.7465, 0.2079], ["O", "4e", 0.3725, 0.5378, 0.6181], ["O", "4e", 0.3866, 0.541, 0.1291]]}}, "values": {"formation_energy_eV_per_atom": -1.675, "energy_above_hull_meV_per_atom": 0, "cohesive_energy_eV_per_atom": 4.15, "band_gap_eV": 6.35, "gap_is_direct": true, "least_direct_gap_eV": 6.35, "density_g_per_cm3": 3.32, "volume_Å3_per_atom": 16.42, "magnetic_order": "none", "dimensions_of_bonding": 3, "is_polar": false, "nearest_neighbours_Å": {"H–O": 1.01, "S–O": 1.44, "Cs–O": 3.13}, "neighbours": {"Cs": "10 O at 3.13 to 3.54 Å [2 more O at 3.74 to 3.76 Å]", "H": "1 O at 1.01 Å, facing 1 O at 1.56 Å (O–H···O 179°)", "S": "4 O at 1.44 to 1.59 Å", "O1 and O2": "1 S at 1.44 to 1.45 Å and 3 Cs at 3.13 to 3.54 Å", "O3": "1 H at 1.01 Å, 1 S at 1.59 Å and 2 Cs at 3.14 and 3.46 Å", "O4": "1 S at 1.48 Å and 2 Cs at 3.19 and 3.35 Å"}, "shortest_distances_of_other_pairs_Å": {"Cs–S": 3.85}, "lowest_mixture_of_other_formulas": [{"formula": "Cs3(HSO4)(SO4)", "space_group": "Cm", "share_of_atoms": 0.5, "formation_energy_eV_per_atom": -1.859, "structure_is_by_analogy": true}, {"formula": "Cs(H2SO4)(HSO4)", "space_group": "P2_1/c", "share_of_atoms": 0.5, "formation_energy_eV_per_atom": -1.453, "structure_is_from": "the Materials Project"}], "energy_above_that_mixture_meV_per_atom": -19}, "measured": ["Measured at an unlisted temperature: a = 8.214 Å, b = 5.809 Å, c = 10.984 Å and β = 119.39° (Itoh et al., Acta Crystallographica C, 1990; COD 9007745). The relaxed volume is 0.7% larger. In the measured cell, the relaxed fractional coordinates put every atom but H within 0.04 Å of its measured place, and every H within 0.46 Å. A measured place of H is often rough, above all where it was found with X-rays, which hardly see H and put it too near the atom that it is bonded to.", "Measured: density 3.35 g/cm³.", "Measured: density 3.352 g/cm³ (289 K).", "Measured: formation enthalpy -1145 kJ/mol (298 K).", "Measured: formation enthalpy -1158.1 kJ/mol (298 K).", "Measured: volume 16.35 Å³/atom (diffraction)."], "notes_on_the_results": {"notes": ["Another structure of this formula, one from the Materials Project in space group P2_1/m, lies 11 meV per atom above the crystal.", "The relaxed crystal is itself among the listed phases, one from the Materials Project, and the Materials Project or the COD lists a sample in its space group.", "No moments survive from a start with parallel spins.", "The band gap is direct, at Γ. The valence bands are as high at a point near k = (0.13, 0.02, 0.03), to within 0.01 eV. Here k is in the reciprocal axes of the conventional cell."]}, "run_times": {"relaxation_and_ground_state": ["The learned potential PET-MAD, first guess at the structure, which DFT may not use (28 atoms): 12 s on 4 vCPUs (AMD EPYC).", "r²SCAN single point, 2 runs (28 atoms): 9 s (24 k-points, spin-polarised) and 14 s (96 k-points) on 16 vCPUs (AMD EPYC).", "r²SCAN relaxation (28 atoms, 24 k-points, 6 steps): 14 s on 16 vCPUs (Intel Xeon).", "r²SCAN single point with band energies, 2 runs (28 atoms, 24 k-points): 10 s (bands at 22 k-points) and 15 s (bands at 61 k-points) on 16 vCPUs (AMD EPYC).", "Together these used 17 vCPU-minutes."]}}